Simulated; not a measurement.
{"formula": "NbO2", "space_group": "P4_2/mnm", "property": "a calculation that gave no result", "of": {"calculation": "a core-hole calculation", "settings": {"element": "O", "functional": "hse06"}}, "method": {"name": "a core-hole calculation in HSE06, for the crystal as relaxed in r²SCAN", "program": "dft"}, "notes": ["The remaining notes are on the crystal's structure and ground state.", "A real form can lie above another if it is made at high pressure or temperature. DFT can also misrank two forms, as r²SCAN puts rutile above anatase, and hcp Co above bcc."], "structure": {"cell": {"a": 4.94, "c": 2.895}, "sites": [["Nb", "2a", 0, 0, 0], ["O", "4f", 0.2873, 0.2873, 0]], "relaxed_in": "r²SCAN", "starting_structure": "a calculated one from the Materials Project"}, "ground_state": {"method": "r²SCAN", "program": "dft", "energy_above_hull_meV_per_atom": 51, "magnetic_order": "none"}, "notes_on_the_results": {"notes": ["The DFT code gave no binding energy, since with the hole the supercell's moments or occupations changed by more than it allows for a hole.", "The remaining notes are on the crystal's structure and ground state.", "The crystal lies 51 meV per atom above another structure of this formula, one from the Materials Project in space group I4_1/a."]}, "run_times": {"this_calculation": ["HSE06 single point (6 atoms, 600 k-points): 16 s on 16 vCPUs (AMD EPYC).", "HSE06 ΔSCF core-level binding energy from a ground state and a spin-polarised core-hole run, with its final state rejected (48 atoms, 75 k-points): 2.5 h on 32 vCPUs (AMD EPYC).", "Together these used 81 vCPU-hours."]}}